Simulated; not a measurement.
{"layers_of": "CN", "formula": "CN", "series": "Only the coverage changes.", "face": "δ-Ni₂Si(100)", "about": "Part of a network of reactions for the thermal atomic layer deposition of Ni2Si on itself. The slab was cut from the crystal at rev-vdW-DF2's lattice (a = 5.016, b = 3.715, c = 7.040 Å), and is 6.9 Å thick, with its lowest 44% of atoms held and Ni outermost. In rev-vdW-DF2 it had the lowest surface energy, by only 1 to 3%, of 57 endings of 9 low-index faces that aren't polar, each in its smallest cell, at chemical potentials midway between those of the film's equilibria with its two neighbouring solids. In rev-vdW-DF2's tests of this slab with Cl, CO and an adatom, a finer k-mesh than the energies' moved an energy of adsorption by up to 0.007 eV (0.5%), a wider cell (where the site was the same) by 0.009 eV (0.7%), and more held layers by 0.07 eV (5.0%), where the percentages are of those energies' mean size. The film is taken to be this form of the crystal, though it may grow in another, or be amorphous.", "method": "Plane-wave PAW DFT in our DFT code. rev-vdW-DF2 made the structures and vibrations, from starts that learned potentials proposed, and r²SCAN+rVV10, optB88-vdW and RPBE are single points on those structures. optB88-vdW is close kin to rev-vdW-DF2, so their agreement shows little. RPBE has no dispersion, so it binds large fragments too weakly, to the slab and to each other. A star marks what is adsorbed. Energies are electronic, with no zero-point energy unless they say so. PET-MAD ran with D3 dispersion. The slab is Ni48Si24, with its lowest 32 atoms held, in a cell of 1.05 nm² by 22.5 Å, with a dipole correction. Its k-mesh is 2×2 shifted for structures and 3×3 for energies, which are extrapolated from a Gaussian smearing of 0.2 eV. Each energy had a search for lower electronic states. rev-vdW-DF2's also tested for a magnet, and the other methods have spin only where it found one. Each layer is the lowest that was found with every copy whole and touching the slab, and with no atom of the slab over about 1.8 Å from its site. It has to repeat with the cell, so an order that doesn't fit is missed. Copies may not come within bonding distance, of about 1.25 single bonds, except by metal, Si or B atoms, or as bare P. Nothing here tests a layer against breaking up, or against a compound of the film.", "known_errors": ["Against 9 binding energies of H, O and small molecules on Ru, Rh and Ir, derived from measurements, the mean absolute error was 0.33 eV (29% of the mean size) in rev-vdW-DF2, 0.49 (43%) in r²SCAN+rVV10, 0.33 (29%) in optB88-vdW and 0.29 (25%) in RPBE. In rev-vdW-DF2, all of them were too strong. RPBE's error is mostly that of NH₃ and two alkanes, which it binds too weakly or not at all. In rev-vdW-DF2, 7 differences between them of over 0.2 eV (0.61 on average) were 25% off, and 100% had the right sign. So rev-vdW-DF2 missed our pass mark (0.2 eV and 25%, with differences under 50% off and 85% right in sign). Trends between faces are barely tested. No measured case had a halogen, a precursor or a large ligand, or was on Mo or a compound.", "Against the 7 densest layers seen in vacuum on Ru and Rh, the mean absolute error was 0.10 of a layer (17% of the mean size) in rev-vdW-DF2, 0.14 (23%) in r²SCAN+rVV10, 0.10 (17%) in optB88-vdW and 0.08 (14%) in RPBE. Ours end where one more molecule binds by under 30 kT, partly at assumed temperatures, and Cl's and Br's were 56% and 31% too dense in rev-vdW-DF2, though slow sticking may limit the measured ones. Against 2 measured falls of binding with coverage on Ru, the mean absolute error was 0.18 eV (41% of the mean size) in rev-vdW-DF2, 0.15 (34%) in r²SCAN+rVV10, 0.18 (40%) in optB88-vdW and 0.07 (16%) in RPBE. So rev-vdW-DF2 met our pass mark (20% in the layers, and 0.2 eV and 50% in the falls). No measured case was of a large ligand, or on Mo or a compound.", "For 42 random fragments and faces, a search twice as long from another seed differed by 0.010 eV a copy on average over 216 counts (4% of their mean change with coverage), and 0.24 at worst, where no atom of the slab had moved by over 0.8 Å. Where one had, it was 0.037 eV a copy on average over 69 counts (11% of their mean change with coverage), and 0.23 at worst.", "In 54 random cases with no spin in the narrower cells, VASP's r²SCAN+rVV10 gave the changes in a copy's mean energy with coverage within 0.011 eV of this program's on average (2.4% of their mean size), and 0.05 eV at worst."], "search": "At each count the learned potential PET-MAD began 64 to 112 relaxations, of ordered and random arrangements and of changes to the lowest. Another learned potential also ranked the lowest, with short anneals. DFT relaxed up to 7 of each count, and a lower one may exist.", "reaction": "CH4(g) + NH3(g) → CN* + 3.5 H2(g)", "how_to_read": "A further copy's energy is the mean for those added since the row before. Structures have z from the clean slab's highest atom. Only the last listed copy vibrates, with everything else still, and it needn't be a typical one.", "clean_face_in_rev-vdW-DF2": {"sides_Å": [[10.24, 0.0], [-0.55, 10.22]], "repeats_of_its_smallest_cell": 4, "work_function_eV": 4.95, "highest_atoms_Å": "Ni 7.19 0.84 -2.36; Ni 4.50 3.40 -2.36; Ni 9.34 8.51 -2.36; Ni 1.80 5.95 -2.36; Ni 5.19 6.83 -1.86; Ni 2.49 9.38 -1.86; Ni 7.89 4.27 -1.86; Ni 0.35 1.72 -1.85; Ni 6.86 8.59 -1.33; Ni 4.71 0.92 -1.33; Ni 9.55 6.03 -1.33; Ni 2.01 3.48 -1.33; Si 8.38 10.20 -0.63; Si 6.24 2.53 -0.63; Si 0.85 7.64 -0.63; Si 3.54 5.09 -0.63; Si 4.67 8.98 -0.65; Si 2.52 1.31 -0.65; Si 7.36 6.42 -0.64; Si -0.17 3.87 -0.65; Ni 3.08 7.30 -0.69; Ni 0.39 9.86 -0.69; Ni 5.78 4.75 -0.69; Ni 8.47 2.20 -0.69; Ni 6.74 0.36 0.00; Ni 4.04 2.91 0.00; Ni 8.88 8.02 0.00; Ni 1.34 5.47 0.00"}, "layers": [{"copies": 1, "per_nm²": 1.0, "each_further_copy_eV": {"rev-vdW-DF2": 1.95, "r²SCAN+rVV10": 2.12, "optB88-vdW": 1.88, "RPBE": 2.44, "range": "0.56 eV, 27% of their mean size (0.24 eV without RPBE)", "signs": "agree"}, "in_rev-vdW-DF2": {"copies_by_their_bonds": {"C to 1 Ni; N to 1 Ni": 1}, "bonds_to_the_slab_Å": {"C–Ni": "1.84", "N–Ni": "1.96"}, "mean_bader_charge_e": -0.62, "work_function_eV": 5.44, "largest_move_of_a_slab_atom_Å": 0.34, "the_last_copy's_wavenumbers_cm-1": "110 250 332 332 412 1903", "structure_Å": "C -0.42 6.88 1.31; N 0.33 6.05 1.72"}}, {"copies": 2, "per_nm²": 1.9, "each_further_copy_eV": {"rev-vdW-DF2": 2.01, "r²SCAN+rVV10": 2.17, "optB88-vdW": 1.95, "RPBE": 2.52, "range": "0.57 eV, 26% of their mean size (0.22 eV without RPBE)", "signs": "agree"}, "mean_of_all_copies_eV": {"rev-vdW-DF2": 1.98, "r²SCAN+rVV10": 2.15, "optB88-vdW": 1.92, "RPBE": 2.48}, "in_rev-vdW-DF2": {"copies_by_their_bonds": {"C to 1 Ni; N to 1 Ni": 2}, "bonds_to_the_slab_Å": {"C–Ni": "1.84", "N–Ni": "1.95"}, "to_the_nearest_other_copy_Å": "5.98", "mean_bader_charge_e": -0.6, "work_function_eV": 5.9, "largest_move_of_a_slab_atom_Å": 0.32, "the_last_copy's_wavenumbers_cm-1": "108 251 332 335 414 1902", "structure_Å": "C 0.16 6.34 1.30; N -0.71 7.05 1.71; C 4.98 1.78 1.30; N 5.73 0.95 1.71"}}, {"copies": 3, "per_nm²": 2.9, "each_further_copy_eV": {"rev-vdW-DF2": 2.71, "r²SCAN+rVV10": 2.87, "optB88-vdW": 2.67, "RPBE": 3.25, "range": "0.58 eV, 20% of their mean size (0.20 eV without RPBE)", "signs": "agree"}, "mean_of_all_copies_eV": {"rev-vdW-DF2": 2.22, "r²SCAN+rVV10": 2.39, "optB88-vdW": 2.17, "RPBE": 2.74}, "in_rev-vdW-DF2": {"copies_by_their_bonds": {"C to 1 Ni; N to 1 Ni": 3}, "bonds_to_the_slab_Å": {"C–Ni": "1.84 to 1.86", "N–Ni": "1.96 to 2.01"}, "to_the_nearest_other_copy_Å": "2.91 to 3.05", "mean_bader_charge_e": -0.58, "work_function_eV": 6.12, "largest_move_of_a_slab_atom_Å": 0.35, "the_last_copy's_wavenumbers_cm-1": "105 279 309 334 389 1930", "structure_Å": "C 7.53 9.03 1.26; N 6.70 9.72 1.77; C 0.13 6.33 1.18; N -0.65 7.03 1.74; C 2.36 4.26 1.24; N 3.11 3.47 1.73"}}, {"copies": 4, "per_nm²": 3.8, "each_further_copy_eV": {"rev-vdW-DF2": 2.84, "r²SCAN+rVV10": 3.05, "optB88-vdW": 2.7, "RPBE": 3.34, "range": "0.64 eV, 21% of their mean size (0.35 eV without RPBE)", "signs": "agree"}, "mean_of_all_copies_eV": {"rev-vdW-DF2": 2.38, "r²SCAN+rVV10": 2.55, "optB88-vdW": 2.3, "RPBE": 2.89}, "in_rev-vdW-DF2": {"copies_by_their_bonds": {"C to 1 Ni; N to 1 Ni": 3, "C to 1 Ni and 1 Si; N to 1 Ni": 1}, "bonds_to_the_slab_Å": {"C–Ni": "1.84 to 2.07", "C–Si": "1.88", "N–Ni": "1.95 to 2.17"}, "to_the_nearest_other_copy_Å": "2.94 to 3.27", "mean_bader_charge_e": -0.64, "work_function_eV": 6.33, "largest_move_of_a_slab_atom_Å": 0.39, "the_last_copy_is_bonded": "C to 1 Ni; N to 1 Ni", "the_last_copy's_wavenumbers_cm-1": "114 279 308 335 389 1923", "structure_Å": "C 6.72 5.74 0.97; N 6.05 4.99 1.61; C 5.08 1.55 1.28; N 5.84 0.78 1.76; C 2.22 4.26 1.15; N 2.92 3.49 1.72; C 0.11 6.47 1.25; N -0.70 7.21 1.73"}}, {"copies": 5, "per_nm²": 4.8, "each_further_copy_eV": {"rev-vdW-DF2": 2.71, "r²SCAN+rVV10": 3.03, "optB88-vdW": 2.58, "RPBE": 3.27, "range": "0.69 eV, 24% of their mean size (0.45 eV without RPBE)", "signs": "agree"}, "mean_of_all_copies_eV": {"rev-vdW-DF2": 2.44, "r²SCAN+rVV10": 2.65, "optB88-vdW": 2.36, "RPBE": 2.96}, "in_rev-vdW-DF2": {"copies_by_their_bonds": {"C to 1 Ni; N to 1 Ni": 3, "C to 2 Ni; N to 1 Ni": 1, "C to 1 Ni and 1 Si; N to 1 Ni": 1}, "bonds_to_the_slab_Å": {"C–Ni": "1.84 to 2.29", "C–Si": "1.88", "N–Ni": "1.94 to 2.21"}, "to_the_nearest_other_copy_Å": "2.94 to 3.20", "mean_bader_charge_e": -0.62, "work_function_eV": 6.52, "largest_move_of_a_slab_atom_Å": 0.6, "the_last_copy_is_bonded": "C to 1 Ni and 1 Si; N to 1 Ni", "the_last_copy's_wavenumbers_cm-1": "89 174 279 342 435 1992", "structure_Å": "C 5.26 1.27 1.27; N 4.39 1.93 1.75; C -0.35 6.86 1.27; N 0.38 6.04 1.72; C 9.61 1.36 0.86; N 10.50 0.69 1.29; C 7.51 8.79 1.02; N 6.73 9.39 1.69; C 6.70 5.69 0.98; N 5.99 4.99 1.63"}}, {"copies": 6, "per_nm²": 5.7, "each_further_copy_eV": {"rev-vdW-DF2": 2.92, "r²SCAN+rVV10": 3.09, "optB88-vdW": 2.81, "RPBE": 3.45, "range": "0.64 eV, 21% of their mean size (0.28 eV without RPBE)", "signs": "agree"}, "mean_of_all_copies_eV": {"rev-vdW-DF2": 2.52, "r²SCAN+rVV10": 2.72, "optB88-vdW": 2.43, "RPBE": 3.05}, "in_rev-vdW-DF2": {"copies_by_their_bonds": {"C to 1 Ni; N to 1 Ni": 4, "C to 1 Ni and 1 Si; N to 1 Ni": 2}, "bonds_to_the_slab_Å": {"C–Ni": "1.84 to 2.08", "C–Si": "1.87", "N–Ni": "1.94 to 2.20"}, "to_the_nearest_other_copy_Å": "2.96 to 3.64", "mean_bader_charge_e": -0.66, "work_function_eV": 6.59, "largest_move_of_a_slab_atom_Å": 0.5, "the_last_copy_is_bonded": "C to 1 Ni; N to 1 Ni", "the_last_copy's_wavenumbers_cm-1": "105 233 299 311 424 1946", "structure_Å": "C 6.68 5.75 0.96; N 5.98 5.01 1.58; C 5.12 1.51 1.28; N 5.92 0.75 1.73; C 4.04 8.25 0.96; N 3.35 7.51 1.58; C 0.00 6.39 1.23; N -0.82 7.14 1.66; C 9.54 1.28 0.88; N 10.38 0.51 1.26; C 2.18 4.19 1.13; N 2.91 3.44 1.70"}}, {"copies": 7, "per_nm²": 6.7, "each_further_copy_eV": {"rev-vdW-DF2": 3.08, "r²SCAN+rVV10": 3.33, "optB88-vdW": 2.92, "RPBE": 3.49, "range": "0.57 eV, 18% of their mean size (0.41 eV without RPBE)", "signs": "agree"}, "mean_of_all_copies_eV": {"rev-vdW-DF2": 2.6, "r²SCAN+rVV10": 2.81, "optB88-vdW": 2.5, "RPBE": 3.11}, "in_rev-vdW-DF2": {"copies_by_their_bonds": {"C to 1 Ni; N to 1 Ni": 3, "C to 1 Ni and 1 Si; N to 1 Ni": 2, "C to 1 Ni and 1 Si": 2}, "bonds_to_the_slab_Å": {"C–Ni": "1.84 to 2.08", "C–Si": "1.87 to 2.19", "N–Ni": "1.93 to 2.19"}, "to_the_nearest_other_copy_Å": "2.91 to 3.31", "mean_bader_charge_e": -0.62, "work_function_eV": 7.22, "largest_move_of_a_slab_atom_Å": 0.41, "the_last_copy_is_bonded": "C to 1 Ni and 1 Si", "the_last_copy's_wavenumbers_cm-1": "69 109 257 313 386 2047", "structure_Å": "C 0.07 6.41 1.24; N -0.73 7.15 1.72; C 6.69 5.71 0.95; N 6.01 4.94 1.55; C 5.12 1.60 1.27; N 5.89 0.84 1.77; C 4.01 8.26 0.95; N 3.29 7.53 1.55; C 9.03 2.87 1.02; N 9.37 3.34 2.05; C 2.26 4.29 1.15; N 3.03 3.58 1.72; C 1.60 0.19 1.02; N 2.06 0.51 2.06"}}, {"copies": 8, "per_nm²": 7.6, "each_further_copy_eV": {"rev-vdW-DF2": 2.8, "r²SCAN+rVV10": 2.74, "optB88-vdW": 2.82, "RPBE": 3.6, "range": "0.86 eV, 29% of their mean size (0.08 eV without RPBE)", "signs": "agree"}, "mean_of_all_copies_eV": {"rev-vdW-DF2": 2.63, "r²SCAN+rVV10": 2.8, "optB88-vdW": 2.54, "RPBE": 3.17}, "in_rev-vdW-DF2": {"copies_by_their_bonds": {"C to 2 Ni; N to 1 Ni": 4, "C to 1 Ni and 1 Si; N to 1 Ni": 4}, "bonds_to_the_slab_Å": {"C–Ni": "1.84 to 2.32", "C–Si": "1.88", "N–Ni": "2.01 to 2.19"}, "to_the_nearest_other_copy_Å": "2.85 to 3.16", "mean_bader_charge_e": -0.67, "work_function_eV": 7.07, "largest_move_of_a_slab_atom_Å": 0.42, "the_last_copy_is_bonded": "C to 1 Ni and 1 Si; N to 1 Ni", "the_last_copy's_wavenumbers_cm-1": "95 186 279 339 446 1989", "structure_Å": "C 2.65 3.90 1.07; N 1.89 4.49 1.78; C 7.49 9.01 1.07; N 6.73 9.60 1.78; C 5.34 1.34 1.07; N 4.59 1.93 1.78; C -0.05 6.45 1.07; N -0.81 7.05 1.78; C 6.68 5.72 0.96; N 5.98 4.96 1.54; C 1.29 10.83 0.96; N 0.58 10.07 1.54; C 9.38 3.17 0.96; N 8.67 2.40 1.54; C 3.98 8.27 0.96; N 3.28 7.52 1.54"}}, {"copies": 10, "per_nm²": 9.6, "mean_of_all_copies_eV": {"rev-vdW-DF2": 2.92, "r²SCAN+rVV10": 3.15, "optB88-vdW": 2.81, "RPBE": 3.49}, "in_rev-vdW-DF2": {"copies_by_their_bonds": {"C to 1 Si": 2, "C to 1 Ni; N to 1 Ni": 2, "C to 1 Ni and 1 Si; N to 1 Ni": 2, "C to 3 Ni; N to 1 Ni and 1 Si": 1, "C to 2 Ni and 1 Si; N to 1 Ni": 1, "C to 2 Ni": 1, "C to 3 Ni; N to 1 Ni": 1}, "bonds_to_the_slab_Å": {"C–Ni": "1.81 to 2.33", "C–Si": "1.83 to 2.38", "N–Ni": "1.98 to 2.16", "N–Si": "1.75"}, "to_the_nearest_other_copy_Å": "2.69 to 2.93", "mean_bader_charge_e": -0.68, "work_function_eV": 7.93, "largest_move_of_a_slab_atom_Å": 1.42, "the_last_copy_is_bonded": "C to 3 Ni; N to 1 Ni", "the_last_copy's_wavenumbers_cm-1": "151 220 298 318 375 1923", "structure_Å": "C 0.59 2.57 -0.44; N -0.23 2.91 0.43; C 3.13 0.52 1.68; N 3.33 0.24 2.80; C 0.18 6.66 1.34; N -0.61 7.36 1.87; C 6.01 1.83 1.29; N 5.33 2.56 1.95; C 8.47 4.48 1.99; N 8.11 4.38 3.09; C 2.83 3.80 1.12; N 2.04 4.48 1.69; C 6.45 6.01 0.85; N 5.55 5.46 1.38; C 4.03 8.25 0.89; N 3.39 7.42 1.46; C 10.57 -0.07 1.04; N 10.23 0.36 2.08; C 7.32 8.96 1.06; N 6.51 9.48 1.77"}}, {"copies": 12, "per_nm²": 11.5, "mean_of_all_copies_eV": {"rev-vdW-DF2": 3.17, "r²SCAN+rVV10": 3.45, "optB88-vdW": 3.06, "RPBE": 3.76}, "in_rev-vdW-DF2": {"copies_by_their_bonds": {"C to 1 Ni and 1 Si": 4, "C to 2 Ni": 4, "C to 3 Ni and 1 Si; N to 1 Ni and 1 Si": 4}, "bonds_to_the_slab_Å": {"C–Ni": "1.90 to 2.19", "C–Si": "1.85 to 1.97", "N–Ni": "1.95", "N–Si": "1.74 to 1.75"}, "to_the_nearest_other_copy_Å": "2.58 to 2.69", "mean_bader_charge_e": -0.94, "work_function_eV": 8.25, "largest_move_of_a_slab_atom_Å": 1.02, "the_last_copy_is_bonded": "C to 3 Ni and 1 Si; N to 1 Ni and 1 Si", "the_last_copy's_wavenumbers_cm-1": "240 329 501 587 693 1334", "structure_Å": "C 0.93 5.03 1.86; N 0.43 4.67 2.87; C 8.47 7.59 1.87; N 7.97 7.23 2.87; C 5.77 10.15 1.87; N 5.27 9.79 2.87; C 3.63 2.47 1.86; N 3.14 2.11 2.87; C 9.95 9.79 1.42; N 10.04 10.51 2.34; C 7.80 2.12 1.42; N 7.88 2.85 2.34; C 5.10 4.68 1.42; N 5.18 5.40 2.34; C 2.40 7.24 1.41; N 2.49 7.96 2.34; C 5.97 6.99 -0.23; N 4.98 7.68 0.29; C 3.83 -0.67 -0.24; N 2.83 0.01 0.28; C 1.13 1.88 -0.23; N 0.13 2.57 0.29; C 8.67 4.44 -0.23; N 7.67 5.12 0.29"}}], "denser_layers": "With 13 copies PET-MAD's relaxations left no such layer: one of the slab's atoms left its site (23 starts); two copies came within bonding distance (9 starts). DFT didn't try that count. So the last row is where the search ended, and a real layer may saturate before or after it.", "lower_structures": ["In rev-vdW-DF2, with 10 in the cell, a start in which one of the slab's atoms left its site ended 1.20 eV a cell lower, so that layer is at best metastable.", "In rev-vdW-DF2, with 12 in the cell, a start in which one of the slab's atoms left its site ended 3.11 eV a cell lower, so that layer is at best metastable."], "whether_the_methods_agree_on_further_copies": {"margin_eV": 0.05, "on_each_member's_sign": {"agree": 8, "disagree": 0}, "on_each_pair's_order": {"agree": 18, "disagree": 6, "too_close_to_tell": 4}}, "doubts": ["Some of these results are doubtful; see the notes after them."], "notes_on_the_results": {"doubts": ["With 10, 12 in the cell, atoms of the slab move by up to 1.4 Å, which the listed structures don't show. So those energies include a lifting of atoms or a rebuilding of the face, which wasn't searched for itself. They can lie several eV a cell above the lowest, so no further copy's energy is listed between such a row and the next."]}, "run_times": ["a search for a fragment's layers with the learned potential PET-MAD (104 atoms): 4,444 s on 16 vCPUs (AMD EPYC).", "anneals by molecular dynamics, and relaxations with a learned potential, and not DFT, 10 runs (74 to 96 atoms): 98 to 143 s each on one shared H100.", "relaxations with a learned potential, and not DFT, 10 runs (74 to 96 atoms): 1 to 4 s each on one shared H100.", "rev-vdW-DF2 relaxation of a slab in our DFT code, 42 runs (72 to 96 atoms): 23 to 419 s each on 16 vCPUs (AMD EPYC, Intel Xeon).", "rev-vdW-DF2 single point on a slab in our DFT code, with a search for lower electronic states, 12 runs (72 to 96 atoms): 21 to 422 s each on 16 vCPUs (AMD EPYC).", "r²SCAN+rVV10 single point on a slab in our DFT code, with a search for lower electronic states, 11 runs (72 to 96 atoms): 89 to 204 s each on 16 vCPUs (AMD EPYC).", "optB88-vdW single point on a slab in our DFT code, with a search for lower electronic states, 11 runs (72 to 96 atoms): 32 to 72 s each on 16 vCPUs (AMD EPYC).", "RPBE single point on a slab in our DFT code, with a search for lower electronic states, 11 runs (72 to 96 atoms): 26 to 77 s each on 16 vCPUs (AMD EPYC, Intel Xeon).", "rev-vdW-DF2 force constants of an adsorbate by finite differences in our DFT code, 10 runs (74 to 96 atoms): 161 to 310 s each on 16 vCPUs (AMD EPYC, Intel Xeon)."]}